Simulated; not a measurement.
{"formula": "Cu3Ag3Zn2", "space_group": "Amm2", "property": "relaxed structure and formation energy", "method": {"name": "r²SCAN", "program": "dft", "known_error": "On alloys and other crystals with few anions or none in our tests, it missed measured formation enthalpies by 0.05 eV per atom and volumes by 1.5% on average. Its competing phases and elements may have used any of our builds. Put on one zero, their energies agreed within 0.13 meV per atom in nine of ten, but about one magnetic run in fifty ended in another state."}, "notes": ["A learned potential took the relaxation's first steps, and DFT finished it. No distortion of lower symmetry was looked for, except any that an order of spins or orbitals brings, so the crystal may be unstable against one.", "The hull is built from a list of measured and predicted phases of these elements, in the same method. Most of those were relaxed by a learned potential and then loosely by DFT, which in a few left the potential's cell as it was.", "In our tests the cohesive energies of 22 transition metals missed by 0.4 eV per atom on average, and a compound carries its elements' errors in proportion.", "The states at the Fermi level are averaged over about 0.1 eV.", "A label such as Cu1 counts that element's sites, in the structure's order.", "The formation energy is relative to fcc Cu, fcc Ag and hcp Zn.", "Our list of phases has no other structure of this formula, so none was compared."], "values": {"formation_energy_eV_per_atom": 0.039, "energy_above_hull_meV_per_atom": 99, "cohesive_energy_eV_per_atom": 2.87, "band_gap_eV": 0.0, "states_at_fermi_level_per_eV_per_atom": 0.25, "unenhanced_sommerfeld_coefficient_mJ_per_K2_per_mol_of_atoms": 0.58, "density_g_per_cm3": 9.37, "volume_Å3_per_atom": 14.29, "magnetic_order": "none", "dimensions_of_bonding": 3, "is_polar": true, "nearest_neighbours_Å": {"Cu–Zn": 2.59, "Ag–Zn": 2.64, "Cu–Ag": 2.66}, "neighbours": {"Cu1": "4 Zn (2 at 2.67 and 2 at 2.74 Å), 4 Cu at 2.68 Å and 4 Ag (2 at 2.69 and 2 at 2.75 Å) [anticuboctahedron]", "Cu2": "4 Zn (1 at 2.59, 2 at 2.73 and 1 at 2.85 Å), 4 Cu (1 at 2.63, 2 at 2.68 and 1 at 2.86 Å) and 4 Ag (1 at 2.66, 2 at 2.71 and 1 at 2.78 Å) [anticuboctahedron]", "Ag1": "4 Cu (2 at 2.66 and 2 at 2.78 Å), 4 Zn (2 at 2.70 and 2 at 2.74 Å) and 4 Ag at 2.77 Å [anticuboctahedron]", "Ag2": "4 Zn (1 at 2.64, 2 at 2.75 and 1 at 2.80 Å), 4 Cu (1 at 2.69, 2 at 2.71 and 1 at 2.75 Å) and 4 Ag (1 at 2.71, 2 at 2.77 and 1 at 2.78 Å) [anticuboctahedron]", "Zn1": "6 Ag (2 at 2.64, 2 at 2.70 and 2 at 2.80 Å) and 6 Cu (4 at 2.73 and 2 at 2.74 Å) [anticuboctahedron]", "Zn2": "6 Cu (2 at 2.59, 2 at 2.67 and 2 at 2.85 Å) and 6 Ag (2 at 2.74 and 4 at 2.75 Å) [anticuboctahedron]"}, "shortest_distances_of_other_pairs_Å": {"Zn–Zn": 3.84}, "lowest_mixture_of_other_formulas": [{"formula": "Ag", "share_of_atoms": 0.375}, {"formula": "Cu3Zn", "space_group": "Pm-3m", "share_of_atoms": 0.368, "formation_energy_eV_per_atom": -0.076, "structure_is_by_analogy": true}, {"formula": "Cu5Zn8", "space_group": "I-43m", "share_of_atoms": 0.257, "formation_energy_eV_per_atom": -0.126, "structure_is_from": "the Materials Project"}], "energy_above_that_mixture_meV_per_atom": 99}, "structure": {"cell": {"a": 4.437, "b": 5.488, "c": 9.388}, "sites": [["Cu", "2a", 0, 0, 0], ["Cu", "4e", 0.5, 0.2395, 0.0795], ["Ag", "2b", 0.5, 0, 0.3404], ["Ag", "4d", 0, 0.2466, 0.7455], ["Zn", "2a", 0, 0, 0.5038], ["Zn", "2b", 0.5, 0, 0.842]], "relaxed_in": "r²SCAN", "before_relaxation": {"source": "a calculated one from the Open Quantum Materials Database", "space_group": "Amm2", "cell": {"a": 4.473, "b": 5.58, "c": 9.517}, "sites": [["Cu", "2a", 0, 0, 0], ["Cu", "4e", 0.5, 0.2405, 0.0773], ["Ag", "2b", 0.5, 0, 0.3377], ["Ag", "4d", 0, 0.2458, 0.7446], ["Zn", "2a", 0, 0, 0.5025], ["Zn", "2b", 0.5, 0, 0.8415]]}}, "notes_on_the_results": {"notes": ["No lower state came from starting with parallel spins."]}, "run_times": {"relaxation_and_ground_state": ["The learned potential PET-MAD, first guess at the structure, which DFT may not use (8 atoms): 14 s on 4 vCPUs (AMD EPYC).", "r²SCAN single point, 5 runs (8 atoms): from 15 s (96 k-points, spin-polarised) to 41 s (768 k-points) on 4 vCPUs (Intel Xeon), summing to 2.0 min.", "r²SCAN relaxation, 2 runs (8 atoms, 5 steps): 11 s (336 k-points) and 17 s (768 k-points) on 16 vCPUs (Intel Xeon).", "r²SCAN single point with band energies (8 atoms, 360 k-points, bands at 317 k-points): 14 s on 16 vCPUs (Intel Xeon).", "Together these used 20 vCPU-minutes."]}}